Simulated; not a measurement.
{"formula": "RbKTl2I8", "space_group": "I-4", "property": "Bader charges", "method": {"name": "r²SCAN+rVV10, with Bader's analysis of the density", "program": "our DFT code", "known_error": "In our tests on over 100 crystals, our DFT code's and VASP's mean charges of an element differed by 0.01 e in the median, and by about 0.3 e at most, in perchlorates, where our DFT code's match a calculation with all the electrons."}, "notes": ["A Bader charge is not an oxidation state: in a salt it's usually smaller, and in an alloy it also counts how the atoms share the space.", "Our own script averages the atoms' charges, and gives any maximum of the density on a bond between two like atoms of a non-metal or metalloid to those atoms.", "The values leave out spin–orbit coupling.", "The remaining notes are on the crystal's structure and ground state.", "The gap of a halide in r²SCAN+rVV10 is typically 25 to 35% too narrow, by our tests.", "With spin–orbit coupling a gap in r²SCAN+rVV10 is usually too narrow, so it needn't be nearer the real one than the gap without."], "structure": {"cell": {"a": 7.806, "c": 17.666}, "sites": [["Rb", "2a", 0, 0, 0], ["K", "2c", 0, 0.5, 0.25], ["Tl", "2b", 0, 0, 0.5], ["Tl", "2d", 0, 0.5, 0.75], ["I", "8g", 0.1653, 0.2499, 0.4113], ["I", "8g", 0.1703, 0.7523, 0.8355]], "relaxed_in": "r²SCAN+rVV10", "starting_structure": "a calculated one from the Alexandria database"}, "values": {"mean_charges_e": {"Rb": 0.83, "K": 0.84, "Tl": 0.82, "I": -0.41}, "mean_basin_volumes_Å3": {"Rb": 28.9, "K": 22.9, "Tl": 25.3, "I": 52.7}}, "ground_state": {"method": "r²SCAN+rVV10", "program": "our DFT code", "energy_above_hull_meV_per_atom": 47, "magnetic_order": "none"}, "notes_on_the_results": {"notes": ["The basins leave out 3% of the cell, where the density is under 0.001 electrons per bohr³."]}, "run_times": {"this_property": ["Our DFT code, r²SCAN+rVV10 single point with Bader charges (12 atoms, 75 k-points): 37 s on 4 vCPUs (AMD EPYC)."]}}